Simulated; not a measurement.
{"material": "amorphous Al₅₇Hf₄₃ oxynitride with 50% N", "family": "amorphous high-κ oxides", "design": {"base": "Hf", "second": "Al", "second_percent": 57, "third": null, "third_percent": 0, "fourth": null, "fourth_percent": 0, "nitrogen": 50}, "nominal_atomic_percent": {"Al": 24.03, "Hf": 18.13, "N": 28.92, "O": 28.92}, "method": "One cell of this glass, which learned potentials quenched from the melt and DFT then relaxed. One cell's values scatter about the glass's. Springs kept the hot anions from pairing. So fast a quench leaves more disorder than a real glass has, and the composition may really crystallise or unmix. VASP then calculated the cells in r²SCAN+rVV10 at one k-point, without spin. A cell counts as relaxed if no force is over 0.15 eV/Å. A learned potential proposes how the ions follow a strain or a field, and directions in which it slides are pinned. That can leave one cell's modulus a fifth too high. The moduli are Voigt's averages, an upper bound. Neighbours are counted within 1.32 times the cation's usual distance to its three nearest anions, and their means are over the cations. The mean bond length averages each kind of bond's median. The formation energy is from the elements' crystals and molecules, whose runs had their own cutoff and k-meshes, with no correction. The electrons' responses are plain r²SCAN's. The spectrum is of independent electrons on a finer mesh, with the empty bands raised by HSE06's shift. Tauc's line is fitted where α is 30,000 to 200,000 per cm, and no gap is given where it ends well below the cells' lowest transitions. The index is at 633 nm, from ε∞ in a finite field, with that spectrum's dispersion.", "check_against_measurements": {"summary": "Against measurements on dense films and bulk glasses of oxides and oxynitrides, this method's mean error, and its root-mean-square error in a change, were: density 1% low and 5% (45 cases); Young's modulus 18% low and 21% (29 cases); index 1% high and 3% (34 cases); dielectric constant κ 3% low and 37% (76 cases); Tauc gap 13% low and 23% (31 cases, and 1 with no value). Over amorphous materials of all sorts, they were 1% high and 2% for 50 bond lengths, and 1% high and 13% for 53 coordination numbers. No formation energy or thermal conductivity was compared.", "properties": {"density": {"bar": "met", "least_change_taken_as_resolved": "12%"}, "Young's modulus": {"bar": "missed, with an error in a change of 21% (23% among films), against a bar of 11% and 64% for predicting no change", "least_change_taken_as_resolved": "26%"}, "refractive index": {"bar": "missed, with an error in a change of 4.1% among films, against a bar of 3.5% and 19% for predicting no change", "least_change_taken_as_resolved": "7%"}, "dielectric constant κ": {"bar": "missed, with an error in a change of 37% (45% among films), against a bar of 15% and 90% for predicting no change", "least_change_taken_as_resolved": "57%"}, "Tauc gap": {"bar": "missed, with an error in a change of 23%, against a bar of 9% and 39% for predicting no change", "least_change_taken_as_resolved": "26%"}, "mean bond length": {"bar": "missed, with an error in a change of 2.7% among films, against a bar of 2% and 22% for predicting no change", "least_change_taken_as_resolved": "4%"}, "mean coordination number": {"bar": "missed, with an error in a change of 13% (15% among films), against a bar of 10% and 69% for predicting no change", "least_change_taken_as_resolved": "17%"}}}, "atoms_in_the_cell": {"Al": 23, "Hf": 19, "N": 29, "O": 29}, "density_g_per_cm3": 6.856, "youngs_modulus_gpa": 187.372, "mean_coordination": 5.095, "mean_bond_length_angstrom": 2.013, "formation_energy_ev_per_atom": -2.417, "static_dielectric_constant": 18.14, "refractive_index": 2.207, "tauc_gap_ev": 3.721, "bulk_modulus_gpa": 147.204, "shear_modulus_gpa": 72.746, "electronic_dielectric_constant": 4.652, "hse06_gap_between_levels_at_gamma_ev": 3.594, "failures": [], "structure_from_the_learned_potential": {"cubic_cell_side_angstrom": 10.594, "positions_angstrom": {"Al": [[7.934, 2.807, 6.602], [7.503, 3.282, 9.155], [7.398, 2.868, 1.437], [4.947, 2.612, 0.603], [4.603, 9.472, 9.315], [4.642, 4.349, 3.393], [5.453, 7.74, 0.843], [9.356, 5.689, 5.419], [8.77, 8.243, 3.58], [4.517, 6.534, 9.066], [5.789, 9.386, 7.116], [9.375, 7.628, 0.455], [7.947, 6.472, 7.808], [3.822, 10.201, 5.158], [3.159, 2.611, 5.514], [2.099, 10.288, 7.935], [5.89, 9.464, 2.784], [9.304, 2.04, 4.383], [7.922, 9.331, 9.08], [8.966, 8.726, 6.365], [7.492, 5.834, 10.393], [6.824, 0.384, 0.32], [1.7, 5.146, 4.49]], "Hf": [[6.045, 1.809, 3.788], [2.116, 5.258, 1.126], [1.984, 8.57, 0.123], [6.396, 7.166, 4.919], [10.47, 7.824, 8.548], [2.991, 0.607, 2.546], [2.233, 1.515, 10.264], [0.278, 2.617, 1.956], [9.868, 0.848, 8.931], [3.071, 7.638, 3.349], [3.069, 7.712, 6.797], [10.156, 4.294, 9.949], [10.263, 10.373, 1.249], [0.869, 10.343, 4.793], [9.098, 5.181, 2.584], [5.273, 4.574, 6.417], [0.23, 3.0, 6.74], [5.091, 1.581, 8.309], [2.687, 4.229, 8.506]], "N": [[2.278, 9.678, 6.231], [9.506, 6.936, 6.828], [8.177, 7.556, 9.42], [6.28, 10.224, 8.854], [10.449, 0.954, 3.138], [3.825, 5.63, 7.485], [2.327, 9.455, 3.536], [10.556, 8.892, 10.375], [9.39, 9.644, 7.883], [10.433, 1.706, 0.249], [1.146, 1.286, 8.339], [9.222, 3.806, 5.701], [6.683, 6.017, 6.58], [6.427, 2.101, 10.211], [8.253, 4.058, 0.372], [5.74, 6.284, 10.418], [1.781, 10.441, 0.951], [1.721, 3.7, 5.532], [3.481, 0.271, 9.024], [6.384, 3.13, 7.527], [5.667, 3.388, 2.164], [1.867, 8.338, 8.491], [8.258, 6.514, 4.099], [4.77, 3.123, 4.778], [8.984, 2.494, 8.215], [2.024, 7.194, 1.643], [0.175, 4.684, 1.517], [4.687, 8.165, 8.018], [4.881, 0.165, 3.57]], "O": [[5.128, 5.694, 4.423], [8.269, 6.52, 1.301], [3.918, 2.954, 9.76], [8.765, 3.152, 2.908], [10.357, 1.271, 5.708], [4.538, 8.429, 5.275], [2.247, 2.46, 1.929], [0.685, 4.471, 8.107], [9.799, 9.054, 4.832], [7.646, 1.725, 5.091], [7.177, 1.149, 2.016], [2.676, 1.141, 4.669], [4.992, 0.278, 6.485], [4.063, 8.499, 0.06], [10.425, 6.293, 10.036], [7.201, 8.691, 6.356], [8.48, 10.477, 10.426], [3.649, 2.758, 7.251], [6.309, 9.374, 1.049], [8.116, 5.015, 8.799], [3.035, 5.766, 9.933], [2.956, 4.966, 3.024], [4.192, 1.067, 0.971], [5.007, 7.849, 2.587], [0.024, 5.528, 4.079], [1.581, 3.649, 10.255], [9.468, 8.626, 2.052], [7.176, 8.924, 3.777], [2.33, 6.719, 5.031]]}}, "structure_relaxed_by_dft": {"cubic_cell_side_angstrom": 10.574, "positions_angstrom": {"Al": [[7.924, 2.793, 6.61], [7.479, 3.295, 9.158], [7.373, 2.85, 1.428], [4.938, 2.606, 0.607], [4.601, 9.475, 9.294], [4.634, 4.331, 3.387], [5.451, 7.714, 0.843], [9.348, 5.657, 5.391], [8.77, 8.213, 3.57], [4.481, 6.554, 9.069], [5.79, 9.389, 7.107], [9.354, 7.624, 0.44], [7.93, 6.457, 7.788], [3.81, 10.18, 5.137], [3.162, 2.598, 5.514], [2.095, 10.283, 7.921], [5.897, 9.455, 2.767], [9.281, 2.026, 4.391], [7.912, 9.311, 9.052], [8.945, 8.708, 6.349], [7.473, 5.837, 10.363], [6.817, 0.378, 0.309], [1.695, 5.132, 4.478]], "Hf": [[6.049, 1.789, 3.785], [2.107, 5.244, 1.119], [1.993, 8.535, 0.113], [6.386, 7.16, 4.903], [10.464, 7.784, 8.518], [2.985, 0.617, 2.551], [2.237, 1.539, 10.27], [0.263, 2.619, 1.984], [9.848, 0.84, 8.923], [3.082, 7.618, 3.37], [3.078, 7.693, 6.781], [10.122, 4.274, 9.918], [10.256, 10.338, 1.253], [0.87, 10.305, 4.802], [9.046, 5.165, 2.544], [5.256, 4.571, 6.403], [0.24, 2.986, 6.742], [5.082, 1.592, 8.295], [2.669, 4.226, 8.475]], "N": [[2.286, 9.669, 6.225], [9.478, 6.917, 6.801], [8.155, 7.539, 9.388], [6.28, 10.224, 8.832], [10.406, 0.946, 3.142], [3.833, 5.633, 7.488], [2.332, 9.439, 3.534], [10.543, 8.882, 10.334], [9.376, 9.622, 7.864], [10.425, 1.712, 0.262], [1.146, 1.317, 8.311], [9.205, 3.775, 5.681], [6.665, 6.003, 6.558], [6.434, 2.104, 10.214], [8.21, 4.08, 0.395], [5.714, 6.25, 10.398], [1.785, 10.415, 0.951], [1.749, 3.717, 5.571], [3.475, 0.288, 9.008], [6.377, 3.136, 7.532], [5.655, 3.373, 2.169], [1.867, 8.321, 8.46], [8.246, 6.487, 4.086], [4.764, 3.102, 4.765], [8.978, 2.508, 8.234], [2.025, 7.179, 1.657], [0.154, 4.669, 1.497], [4.692, 8.169, 7.991], [4.87, 0.159, 3.567]], "O": [[5.118, 5.682, 4.41], [8.232, 6.535, 1.287], [3.917, 2.965, 9.747], [8.74, 3.132, 2.911], [10.339, 1.259, 5.711], [4.497, 8.403, 5.233], [2.24, 2.465, 1.9], [0.66, 4.487, 8.088], [9.79, 9.021, 4.827], [7.63, 1.709, 5.108], [7.154, 1.127, 2.021], [2.651, 1.153, 4.651], [4.981, 0.283, 6.465], [4.067, 8.463, 0.032], [10.406, 6.287, 10.032], [7.18, 8.673, 6.338], [8.473, 10.454, 10.404], [3.658, 2.761, 7.241], [6.294, 9.358, 1.029], [8.12, 5.009, 8.787], [2.989, 5.786, 9.9], [2.944, 4.949, 3.022], [4.168, 1.067, 0.956], [5.004, 7.839, 2.579], [0.023, 5.484, 4.043], [1.577, 3.659, 10.214], [9.488, 8.587, 2.051], [7.179, 8.9, 3.759], [2.316, 6.699, 5.042]]}}, "run_times": ["melt and quench on the learned potential PET-MAD-S 1.6 (with VASP's single points, to correct its pressure), 6 runs (97 to 102 atoms): 6,168 to 13,751 s each on 4 vCPUs (AMD EPYC).", "r²SCAN+rVV10 relaxation in VASP, 6 runs (97 to 102 atoms): 316 to 778 s each on 16 vCPUs (AMD EPYC).", "r²SCAN response to a field in VASP, 4 runs (97 to 102 atoms): 1,249 to 1,482 s each on 16 vCPUs (AMD EPYC, Intel Xeon).", "r²SCAN+rVV10 force constants in VASP, 4 runs (97 to 102 atoms): 567 to 857 s each on 16 vCPUs (AMD EPYC).", "r²SCAN+rVV10 elastic constants in VASP, 6 runs (97 to 102 atoms): 689 to 1,421 s each on 16 vCPUs (AMD EPYC, Intel Xeon).", "HSE06 levels in VASP, 4 runs (97 to 102 atoms): 136 to 161 s each on 16 vCPUs (AMD EPYC, Intel Xeon).", "r²SCAN optical spectrum in VASP, 4 runs (97 to 102 atoms): 445 to 796 s each on 16 vCPUs (AMD EPYC)."]}